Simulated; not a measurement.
{"formula": "WMo2Cr3", "space_group": "Cmmm", "property": "Bader charges", "method": {"name": "r²SCAN, with Bader's analysis of the density", "program": "our DFT code", "known_error": "In our tests on over 100 crystals, our DFT code's and VASP's mean charges of an element differed by 0.01 e in the median, and by about 0.3 e at most, in perchlorates, where our DFT code's match a calculation with all the electrons."}, "notes": ["A Bader charge is not an oxidation state: in a salt it's usually smaller, and in an alloy it also counts how the atoms share the space.", "Our own script averages the atoms' charges, and gives any maximum of the density on a bond between two like atoms of a non-metal or metalloid to those atoms.", "Electrons between the atoms, as in an electride, count as an atom's unless the density has a maximum there.", "The values leave out spin–orbit coupling.", "The remaining notes are on the crystal's structure and ground state.", "r²SCAN puts the magnetic metals Cr, Fe and Co too low in energy beside many of their compounds, so one that has been made can seem unstable, most of all where that element is among its competing phases."], "caution": "The crystal's structure or ground state is in some doubt; see the notes after the results.", "structure": {"cell": {"a": 4.258, "b": 12.772, "c": 3.009}, "sites": [["W", "2a", 0, 0, 0], ["Mo", "4i", 0, 0.3335, 0], ["Cr", "2c", 0.5, 0, 0.5], ["Cr", "4j", 0, 0.1669, 0.5]], "relaxed_in": "r²SCAN", "starting_structure": "a calculated one from the Alexandria database"}, "values": {"mean_charges_e": {"W": -0.36, "Mo": -0.13, "Cr": 0.2}, "mean_basin_volumes_Å3": {"W": 17.1, "Mo": 15.7, "Cr": 11.1}}, "ground_state": {"method": "r²SCAN", "program": "our DFT code", "energy_above_hull_meV_per_atom": 171, "magnetic_order": "ferrimagnetic"}, "notes_on_the_results": {"notes": ["The remaining notes are on the crystal's structure and ground state.", "DFT often gives a metal weak moments that the real one lacks, so this one's may not be real."]}, "run_times": {"this_property": ["Our DFT code, r²SCAN single point with Bader charges (6 atoms, 1,080 k-points, spin-polarised): 2.0 min on 4 vCPUs (AMD EPYC)."]}}